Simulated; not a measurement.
{"formula": "Mn9Al2Si8O24(OH)8", "space_group": "P-1", "property": "orbital make-up of the electronic states", "method": {"name": "r²SCAN+U (U = 1.7 eV on Mn), with Löwdin's projections of the states", "program": "our DFT code", "known_error": "In our tests on eleven compounds of Cr to Ni, VASP's U, which acts on other orbitals than our DFT code's, gave the d states 1 to 9 points more of the valence edge, in one made the lowest empty state another band's, and moved the d states' centre up by up to 0.4 eV and the anion's p down by up to 0.6 in the five where those were compared, while another choice of orbitals often changes a share by 10 to 60% of itself."}, "notes": ["Our DFT code projects the states on free atoms' orbitals, made orthogonal by Löwdin's method, and our own script averages over energy, so counts and shares are approximate.", "A shell's centre is the mean energy of the middle 80% of its filled states, over all its element's atoms, and its marks are the means around their 10% and 90% points. Its count includes its share of the bonds, so a formally empty shell has one too.", "What a shell has below the lowest energy that is counted, as in the 2s bands of N, O and F, is left out, so its count can be short.", "Energies are from the valence-band top, and states are counted down to −12 eV. A shell may have gaps between its marks, so its centre is a mean and needn't be a level. Weight in a distant band can pull a mark far out, and the centre too.", "The U lowers the filled states of the shell that it acts on and raises the empty ones, so these figures depend on its size.", "The shares of the highest filled and the lowest empty state are means over any states that are degenerate with them. Those within 0.3 eV can differ, since a flatter band nearby can outweigh that state.", "The remaining notes are on the crystal's structure and ground state.", "In our tests on oxides of divalent Mn or Ni, the gap in r²SCAN with a U was mostly too narrow, by up to 1.8 eV.", "r²SCAN+U can choose the wrong magnetic order, or give one to a crystal that really has none."], "caution": "Some of these results are doubtful; see the notes after them.", "values": {"filled_shells": {"Mn 3d": {"electrons_per_atom": 5.2, "centre_eV": -2.39, "lower_mark_eV": -5.0, "upper_mark_eV": -0.4}, "Al 3p": {"electrons_per_atom": 0.7, "centre_eV": -5.99, "lower_mark_eV": -8.1, "upper_mark_eV": -3.5}, "H 1s": {"electrons_per_atom": 0.3, "centre_eV": -7.6, "lower_mark_eV": -9.1, "upper_mark_eV": -5.0}, "Si 3p": {"electrons_per_atom": 0.9, "centre_eV": -5.93, "lower_mark_eV": -8.3, "upper_mark_eV": -3.3}, "O 2p": {"electrons_per_atom": 5.2, "centre_eV": -4.36, "lower_mark_eV": -7.6, "upper_mark_eV": -2.0}}, "shares_within_0.3_eV_of_the_valence_band_top_percent": {"Mn 3d": 54, "O 2p": 42, "Si 3p": 1, "the rest": 3}, "shares_within_0.3_eV_of_the_conduction_band_bottom_percent": {"H 1s": 7, "Mn 3d": 6, "O 2p": 3, "Si 3p": 1, "Al 3p": 1, "the rest": 82}, "shares_of_the_highest_filled_state_percent": {"Mn 3d": 52, "O 2p": 44, "the rest": 3}, "shares_of_the_lowest_empty_state_percent": {"H 1s": 7, "Mn 3d": 5, "O 2p": 1, "the rest": 87}, "other_spins_edge_below_the_valence_band_top_eV": 0.13, "other_spins_edge_above_the_conduction_band_bottom_eV": 0.03, "top_and_bottom_have_opposite_spins": false}, "structure": {"cell": {"a": 7.641, "b": 8.347, "c": 10.38, "alpha": 104.15, "beta": 104.57, "gamma": 93.93}, "sites": [["Mn", "1a", 0, 0, 0], ["Mn", "2i", 0.1203, 0.1635, 0.5568], ["Mn", "2i", 0.1394, 0.3904, 0.0718], ["Mn", "2i", 0.4195, 0.1645, 0.2015], ["Mn", "2i", 0.446, 0.4289, 0.7262], ["Al", "2i", 0.267, 0.7794, 0.1316], ["H", "2i", 0.0221, 0.3254, 0.8074], ["H", "2i", 0.1362, 0.9891, 0.2705], ["H", "2i", 0.3891, 0.5739, 0.9895], ["H", "2i", 0.5007, 0.0159, 0.6264], ["Si", "2i", 0.1797, 0.7429, 0.7991], ["Si", "2i", 0.2062, 0.4321, 0.398], ["Si", "2i", 0.3024, 0.8098, 0.4523], ["Si", "2i", 0.3137, 0.1141, 0.8575], ["O", "2i", 0.011, 0.6284, 0.6754], ["O", "2i", 0.0543, 0.6381, 0.1323], ["O", "2i", 0.1214, 0.7674, 0.9436], ["O", "2i", 0.1396, 0.9252, 0.4421], ["O", "2i", 0.1766, 0.9829, 0.1883], ["O", "2i", 0.1995, 0.9267, 0.7695], ["O", "2i", 0.2275, 0.6322, 0.4673], ["O", "2i", 0.2472, 0.1652, 0.9983], ["O", "2i", 0.2552, 0.2422, 0.7638], ["O", "2i", 0.2734, 0.3442, 0.5199], ["O", "2i", 0.3133, 0.3958, 0.2791], ["O", "2i", 0.3555, 0.5761, 0.0738], ["O", "2i", 0.3651, 0.6622, 0.8054], ["O", "2i", 0.3851, 0.7872, 0.3204], ["O", "2i", 0.4661, 0.8932, 0.5967], ["O", "2i", 0.471, 0.9053, 0.1162]], "relaxed_in": "r²SCAN+U (U = 1.7 eV on Mn)", "starting_structure": "a measured one from the Crystallography Open Database"}, "ground_state": {"method": "r²SCAN+U", "program": "our DFT code", "energy_above_hull_meV_per_atom": 0, "magnetic_order": "ferrimagnetic", "kind_of_order_is_decided_in_this_method": false}, "notes_on_the_results": {"notes": ["The rest of the states lies in shells that aren't named, such as most elements' outer s, or in no orbital, as between the atoms. At the conduction-band bottom it is so large that the named shells are a poor description. Most metals' empty p shells aren't projected on, so their neighbours' counts and shares take in part of that weight.", "The remaining notes are on the crystal's structure and ground state.", "The magnetic order is undecided, since the lowest states are too close to rank with confidence."]}, "run_times": {"this_property": ["Our DFT code, r²SCAN+U single point with density of states (59 atoms, 36 k-points, 336-point k-mesh for the density of states, spin-polarised): 21 min on 16 vCPUs (AMD EPYC)."]}}